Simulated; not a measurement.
{"formula": "Ba4Cu3Al", "space_group": "Pmm2", "property": "relaxed structure and formation energy", "method": {"name": "r²SCAN", "program": "dft", "known_error": "On alloys and other crystals with few anions or none in our tests, it missed measured formation enthalpies by 0.05 eV per atom and volumes by 1.5% on average. Its competing phases and elements may have used any of our builds. Put on one zero, their energies agreed within 0.13 meV per atom in nine of ten, but about one magnetic run in fifty ended in another state."}, "notes": ["The hull is built from a list of measured and predicted phases of these elements, in the same method. Most of those were relaxed by a learned potential and then loosely by DFT, which in a few left the potential's cell as it was.", "In our tests the cohesive energies of 22 transition metals missed by 0.4 eV per atom on average, and a compound carries its elements' errors in proportion.", "The states at the Fermi level are averaged over about 0.1 eV.", "A label such as Ba1 counts that element's sites, in the structure's order.", "The formation energy is relative to bcc Ba, fcc Cu and fcc Al.", "Our list of phases has no other structure of this formula, so none was compared."], "structure": {"cell": {"a": 5.095, "b": 4.65, "c": 11.153}, "sites": [["Ba", "1a", 0, 0, 0], ["Ba", "1b", 0, 0.5, 0.3028], ["Ba", "1c", 0.5, 0, 0.4855], ["Ba", "1d", 0.5, 0.5, 0.7776], ["Cu", "1a", 0, 0, 0.671], ["Cu", "1b", 0, 0.5, 0.5986], ["Cu", "1c", 0.5, 0, 0.1866], ["Al", "1d", 0.5, 0.5, 0.1071]], "relaxed_in": "r²SCAN", "before_relaxation": {"source": "a guess, made by putting other elements into a known structure and scaling its cell", "space_group": "Pmm2", "cell": {"a": 4.672, "b": 4.815, "c": 12.209}, "sites": [["Ba", "1a", 0, 0, 0], ["Ba", "1b", 0, 0.5, 0.2997], ["Ba", "1c", 0.5, 0, 0.5072], ["Ba", "1d", 0.5, 0.5, 0.7845], ["Cu", "1a", 0, 0, 0.7028], ["Cu", "1b", 0, 0.5, 0.5882], ["Cu", "1c", 0.5, 0, 0.2056], ["Al", "1d", 0.5, 0.5, 0.0909]]}}, "values": {"formation_energy_eV_per_atom": -0.021, "energy_above_hull_meV_per_atom": 101, "cohesive_energy_eV_per_atom": 2.95, "band_gap_eV": 0.0, "states_at_fermi_level_per_eV_per_atom": 0.91, "unenhanced_sommerfeld_coefficient_mJ_per_K2_per_mol_of_atoms": 2.16, "density_g_per_cm3": 4.82, "volume_Å3_per_atom": 33.03, "magnetic_order": "none", "dimensions_of_bonding": 3, "is_polar": true, "nearest_neighbours_Å": {"Cu–Cu": 2.46, "Cu–Al": 2.49, "Ba–Cu": 3.24}, "neighbours": {"Ba1": "3 Cu (2 at 3.29 and 1 at 3.67 Å), 4 Al at 3.65 Å and 6 Ba (2 at 4.10 and 4 at 4.25 Å)", "Ba2": "5 Cu (1 at 3.30 and 4 at 3.68 Å), 2 Al at 3.35 Å and 6 Ba (4 at 4.01 and 2 at 4.10 Å)", "Ba3": "7 Cu (2 at 3.28, 1 at 3.33 and 4 at 3.67 Å) and 6 Ba (2 at 4.00 and 4 at 4.01 Å)", "Ba4": "6 Cu (2 at 3.24 and 4 at 3.65 Å, the nearest two 104° apart), 1 Al at 3.67 Å and 6 Ba (2 at 4.00 and 4 at 4.25 Å)", "Cu1 and Cu2": "2 Cu at 2.46 Å (142° apart) and 7 Ba at 3.24 to 3.67 Å", "Cu3": "2 Al at 2.49 Å (138° apart) and 7 Ba (2 at 3.29, 1 at 3.33 and 4 at 3.68 Å)", "Al": "2 Cu at 2.49 Å (138° apart) and 7 Ba (2 at 3.35, 4 at 3.65 and 1 at 3.67 Å)"}, "lowest_mixture_of_other_formulas": [{"formula": "BaCu2Al", "space_group": "R-3m", "share_of_atoms": 0.5, "formation_energy_eV_per_atom": -0.224, "structure_is_by_analogy": true}, {"formula": "BaCu", "space_group": "P6_3/mmc", "share_of_atoms": 0.25, "formation_energy_eV_per_atom": -0.039, "structure_is_from": "the Materials Project"}, {"formula": "Ba", "share_of_atoms": 0.25}], "energy_above_that_mixture_meV_per_atom": 101}, "notes_on_the_results": {"notes": ["DFT reaches this structure both by itself and after a learned potential has taken the relaxation's first steps. No distortion of lower symmetry was looked for, except any that an order of spins or orbitals brings, so the crystal may be unstable against one.", "No lower state came from starting with parallel or opposed spins. The relaxation ended with a net 0.13 μB in its cell of 8 atoms, which counts as only a trace, so the final run had no spin."]}, "run_times": {"relaxation_and_ground_state": ["The learned potential PET-MAD, first guess at the structure, which DFT may not use (8 atoms): 13 s on 4 vCPUs (AMD EPYC).", "r²SCAN single point, 11 runs (8 atoms): from 12 s (120 k-points, light settings) to 60 s (120 k-points, spin-polarised, light settings) on 4 vCPUs (AMD EPYC), summing to 6.2 min.", "r²SCAN single point, 2 runs (16 atoms, spin-polarised, light settings): 39 s (60 k-points) and 1.8 min (72 k-points) on 16 vCPUs (AMD EPYC).", "r²SCAN relaxation, 2 runs (8 atoms, 6 steps): 17 s (336 k-points) and 55 s (168 k-points, spin-polarised) on 16 vCPUs (AMD EPYC).", "r²SCAN relaxation, 2 runs (8 atoms, 60 k-points): 14 s (2 steps) and 34 s (9 steps) on 4 vCPUs (AMD EPYC).", "r²SCAN single point with band energies (8 atoms, 168 k-points, bands at 174 k-points): 13 s on 16 vCPUs (AMD EPYC).", "Together these used 91 vCPU-minutes."]}}